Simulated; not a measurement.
{"formula": "HfCu5Au6", "space_group": "Immm", "property": "Bader charges", "method": {"name": "r²SCAN, with Bader's analysis of the density", "program": "our DFT code", "known_error": "In our tests on over 100 crystals, our DFT code's and VASP's mean charges of an element differed by 0.01 e in the median, and by about 0.3 e at most, in perchlorates, where our DFT code's match a calculation with all the electrons."}, "notes": ["Sites are numbered by element in the order of the structure's list, and are given only where an element's atoms differ by 0.05 e or more.", "A Bader charge is not an oxidation state: in a salt it's usually smaller, and in an alloy it also counts how the atoms share the space.", "Our own script averages the atoms' charges, and gives any maximum of the density on a bond between two like atoms of a non-metal or metalloid to those atoms.", "Electrons between the atoms, as in an electride, count as an atom's unless the density has a maximum there.", "The values leave out spin–orbit coupling."], "structure": {"cell": {"a": 4.34, "b": 6.617, "c": 12.81}, "sites": [["Hf", "2a", 0, 0, 0], ["Cu", "2d", 0.5, 0, 0.5], ["Cu", "4i", 0, 0, 0.3292], ["Cu", "4j", 0.5, 0, 0.1553], ["Au", "4h", 0, 0.2287, 0.5], ["Au", "8l", 0, 0.2593, 0.172]], "relaxed_in": "r²SCAN", "starting_structure": "a calculated one from the Alexandria database"}, "values": {"mean_charges_e": {"Hf": 1.93, "Cu": 0.31, "Au": -0.58}, "charges_of_unlike_sites_e": {"Cu1": 0.31, "Cu2": 0.38, "Cu3": 0.24, "Au1": -0.69, "Au2": -0.53}, "mean_basin_volumes_Å3": {"Hf": 12.2, "Cu": 11.3, "Au": 19.2}}, "ground_state": {"method": "r²SCAN", "program": "our DFT code", "energy_above_hull_meV_per_atom": 55, "magnetic_order": "none"}, "run_times": {"this_property": ["Our DFT code, r²SCAN single point with Bader charges (12 atoms, 480 k-points): 82 s on 4 vCPUs (Intel Xeon)."]}}